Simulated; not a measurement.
{"formula": "MnAlW2O8", "space_group": "Pc", "property": "refractive index and optical absorption", "method": {"name": "r²SCAN+U by independent particles, moved to HSE06's gap, without excitons, local fields, phonons or spin–orbit coupling", "program": "dft", "known_error": "We have no test on magnets, and in our tests on 54 other crystals with direct gaps over 1.2 eV, it missed the refractive index measured below the gap by 3% on average."}, "notes": ["In a magnet one shift for all transitions is crude, and those within an ion's own shell, which colour many such crystals, are missing. If p, d or f levels of W form a band edge, spin–orbit coupling mixes them, which can brighten a weak or forbidden transition, though not one that parity forbids.", "Spin–orbit coupling, which is left out, may change the gap and this spectrum.", "The onsets share the error of HSE06's gap. In our tests on 44 magnetic insulators of 3d metals, HSE06 missed the measured gap, mostly an edge of absorption, by 0.7 eV on average, and was usually too wide.", "The remaining notes are on the crystal's structure and ground state.", "The gap in r²SCAN+U may be too narrow, but a U on Mo or W can also open a gap in a crystal that is really a metal.", "The magnetic orders were compared without spin–orbit coupling, which is strong on W, and can change which is lowest.", "r²SCAN+U can choose the wrong magnetic order, or give one to a crystal that really has none."], "caution": "Some of these results are doubtful; see the notes after them.", "structure": {"cell": {"a": 5.025, "b": 5.576, "c": 10.366, "beta": 117.93}, "sites": [["Mn", "2a", 0, 0.154, 0], ["Al", "2a", 0.4984, 0.1654, 0.5011], ["W", "2a", 0.2422, 0.3247, 0.7468], ["W", "2a", 0.7425, 0.3337, 0.2504], ["O", "2a", 0.18, 0.3817, 0.3576], ["O", "2a", 0.2572, 0.1042, 0.8785], ["O", "2a", 0.2841, 0.1396, 0.6025], ["O", "2a", 0.325, 0.39, 0.1391], ["O", "2a", 0.6905, 0.3798, 0.8511], ["O", "2a", 0.7023, 0.1459, 0.3844], ["O", "2a", 0.7521, 0.1069, 0.1235], ["O", "2a", 0.7977, 0.3865, 0.6263]], "relaxed_in": "r²SCAN+U (U = 1.7 eV on Mn and 3 eV on W)", "starting_structure": "a calculated one from the Materials Project"}, "values": {"refractive_index_at_long_wavelengths": 2.44, "electronic_permittivity": 5.93, "refractive_index_at_589_nm": 2.56, "refractive_index_at_589_nm_by_polarisation": {"along b": 2.46, "at 51° from a": 2.53, "at 23° from c": 2.7}, "birefringence_at_long_wavelengths": 0.098, "birefringence_at_589_nm": 0.233, "abbe_number": null, "onset_of_direct_absorption_at_1_per_μm_eV": 1.57, "onset_above_band_gap_eV": 0.11, "onset_of_direct_absorption_at_10_per_μm_eV": 2.09, "direct_absorption_at_589_nm_per_μm": 10, "efficiency_of_an_ideal_solar_cell_0.5_μm_thick_by_direct_absorption_percent": 28.5}, "ground_state": {"method": "r²SCAN+U", "program": "dft", "energy_above_hull_meV_per_atom": 66, "magnetic_order": "antiferromagnetic"}, "notes_on_the_results": {"notes": ["Every transition is moved down by 0.15 eV, which makes the least direct gap 1.49 eV, as in HSE06. The band gap in HSE06 is 1.46 eV, and without phonons nothing is absorbed between the two.", "The transition across r²SCAN+U's least direct gap is forbidden or nearly so: its Kane energy 2|p|²/m is under 0.01 eV. The first transition at that point whose mean Kane energy is 1 eV or more lies 2.81 eV higher.", "The polarisations' onsets lie close together: their spread, from where one reaches 1 per μm to where all do, is 0.04 eV.", "Up to 8 eV, the mean ε₂, smoothed by 0.1 eV, has peaks of 2.4 at 2.1 eV, 2.5 at 2.8 eV and 5.3 at 5.1 eV.", "Light of 589 nm lies above the direct gap, so the index there is the real part of a complex one, which we haven't tested and which can change fast with the wavelength. The mean index doesn't rise from 656 nm to 486, where it is 2.74 and 2.64, so it has no Abbe number.", "Sunlight (AM1.5G) offers 30.5 mA/cm² above the band gap of 1.46 eV, of which a film 500 nm thick on a mirror, with no reflection at its front, absorbs 26.7. With only the radiative loss of a perfect absorber with that gap, a film's efficiency would be 28.5%.", "HSE06 can hold up moments and open a false gap in a compound of a 4d or 5d metal that is really a metal, as many ruthenates and molybdates are.", "The remaining notes are on the crystal's structure and ground state.", "The ground state's band edges weren't searched for again with spin–orbit coupling, so its gap with that may be too wide."]}, "run_times": {"this_property": ["HSE06 single point with band energies, 2 runs (48 atoms, 16 k-points, bands at 4 k-points, spin-polarised): 85 to 95 s each on 32 vCPUs (AMD EPYC).", "PBEsol+U single point, 2 runs (48 atoms, 9 k-points, spin-polarised): 16 to 24 s each on 4 vCPUs (AMD EPYC).", "PBEsol+U search for the lowest filling of the orbitals (48 atoms, 9 k-points, spin-polarised, light settings): 2.1 min on 16 vCPUs (AMD EPYC).", "r²SCAN+U single point with independent-particle optics (48 atoms, 105 k-points, 369 bands, k·p interpolation between the k-points, spin-polarised): 6.9 min on 16 vCPUs (AMD EPYC).", "r²SCAN+U single point with independent-particle optics (48 atoms, 105 k-points, 1 k-point for the optics, 124 empty bands, spin-polarised): 6.1 min on 16 vCPUs (AMD EPYC).", "Together these used 5.7 vCPU-hours."]}}